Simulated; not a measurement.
{"formula": "MnGa2Cl4", "space_group": "Pbam", "property": "refractive index and optical absorption", "method": {"name": "r²SCAN+U+rVV10 by independent particles, moved to HSE06's gap, without excitons, local fields, phonons or spin–orbit coupling", "program": "dft", "known_error": "We have no test on magnets, and in our tests on 54 other crystals with direct gaps over 1.2 eV, it missed the refractive index measured below the gap by 3% on average."}, "notes": ["In a magnet one shift for all transitions is crude, and those within an ion's own shell, which colour many such crystals, are missing.", "The onsets share the error of HSE06's gap. We have no test on such magnets, and in our tests on 44 magnetic insulators of 3d metals HSE06 missed the measured gap by 0.7 eV on average.", "Coordinates of k are in the reciprocal axes of the conventional cell.", "The remaining notes are on the crystal's structure and ground state.", "In our tests on five chlorides and bromides, the gap in r²SCAN with a U was up to 1.5 eV too narrow.", "r²SCAN+U+rVV10 can choose the wrong magnetic order, or give one to a crystal that really has none."], "values": {"refractive_index_at_long_wavelengths": 2.06, "electronic_permittivity": 4.23, "refractive_index_at_589_nm": 2.15, "refractive_index_at_589_nm_by_polarisation": {"along a": 2.16, "along b": 2.12, "along c": 2.16}, "birefringence_at_long_wavelengths": 0.035, "birefringence_at_589_nm": 0.047, "abbe_number": 15, "onset_of_direct_absorption_at_1_per_μm_eV": 3.39, "onset_above_band_gap_eV": 0.14, "onset_of_direct_absorption_at_10_per_μm_eV": 4.2, "direct_absorption_at_589_nm_per_μm": 0, "efficiency_of_an_ideal_solar_cell_0.5_μm_thick_by_direct_absorption_percent": 1.8}, "structure": {"cell": {"a": 8.399, "b": 11.224, "c": 3.778}, "sites": [["Mn", "2a", 0, 0, 0], ["Ga", "4h", 0.1148, 0.3224, 0.5], ["Cl", "4g", 0.1468, 0.8061, 0], ["Cl", "4h", 0.177, 0.0792, 0.5]], "relaxed_in": "r²SCAN+U+rVV10 (U = 1.7 eV on Mn)", "starting_structure": "a calculated one from the Alexandria database"}, "ground_state": {"method": "r²SCAN+U+rVV10", "program": "dft", "energy_above_hull_meV_per_atom": 104, "magnetic_order": "antiferromagnetic"}, "notes_on_the_results": {"notes": ["Every transition is moved up by 0.50 eV, which makes the least direct gap 3.29 eV, as in HSE06. The band gap in HSE06 is 3.25 eV, and without phonons nothing is absorbed between the two.", "The transition across r²SCAN+U+rVV10's least direct gap, at the zone-boundary point k = (0, 0, 0.5), is forbidden or nearly so: its Kane energy 2|p|²/m is under 0.01 eV. The first transition at that point whose mean Kane energy is 1 eV or more lies 0.11 eV higher.", "Some polarisation reaches 1 per μm at 3.36 eV, and at 4.03 eV all of them do, a spread of 0.67 eV. By axis, it is first reached at 3.89 eV along a, 4.03 eV along b and 3.36 eV along c.", "Up to 10 eV, the mean ε₂, smoothed by 0.1 eV, has peaks of 5.1 at 5.0 eV and 5.6 at 7.1 eV."]}, "run_times": {"this_property": ["HSE06 single point with band energies (14 atoms, 24 k-points, bands at 2 k-points, spin-polarised): 62 s on 16 vCPUs (Intel Xeon).", "r²SCAN+U+rVV10 single point with independent-particle optics (14 atoms, 120 k-points, 60-point k-mesh for the optics, 144 bands, k·p interpolation between the k-points, spin-polarised): 73 s on 16 vCPUs (Intel Xeon).", "r²SCAN+U+rVV10 single point with independent-particle optics (14 atoms, 120 k-points, 1 k-point for the optics, 39 empty bands, spin-polarised): 57 s on 16 vCPUs (Intel Xeon).", "Together these used 51 vCPU-minutes."]}}